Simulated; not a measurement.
{"formula": "Y5IrPd2", "space_group": "Pbam", "property": "orbital make-up of the electronic states", "method": {"name": "r²SCAN, with Löwdin's projections of the states", "program": "our DFT code", "known_error": "In our tests on 61 crystals, our DFT code and VASP agreed within 0.05 eV on a centre and 1 point on a share nine times in ten, but another choice of orbitals often changes a share by 10 to 60% of itself, and typically moves a centre by 0.1 eV, or by 0.3 for an early metal's d and 0.7 for a metal's p."}, "notes": ["Our DFT code projects the states on free atoms' orbitals, made orthogonal by Löwdin's method, and our own script averages over energy, so counts and shares are approximate.", "A shell's centre is the mean energy of the middle 80% of its filled states, over all its element's atoms, and its marks are the means around their 10% and 90% points. Its count includes its share of the bonds, so a formally empty shell has one too.", "Energies are from the Fermi level, and states are counted down to −12 eV, or −17 for Y 4d. A shell may have gaps between its marks, so its centre is a mean and needn't be a level. Weight in a distant band can pull a mark far out, and the centre too.", "Densities of states are of both spins, and are converged to about 5%, except beside narrow peaks and in dips. Those at the Fermi level are averaged over about 0.1 eV, so beside a steep edge they take in its tail.", "The rest of the states lies in shells that aren't named, such as most elements' outer s, or in no orbital, as between the atoms. Most metals' empty p shells aren't projected on, so their neighbours' counts and shares take in part of that weight.", "The d shell of Y is wide enough to take in part of the neighbours' states, so its weight in the filled states and at the Fermi level can be too high.", "These states are calculated without spin–orbit coupling, which would split Ir 5d."], "structure": {"cell": {"a": 7.799, "b": 11.981, "c": 4.284}, "sites": [["Y", "2a", 0, 0, 0], ["Y", "4g", 0.1615, 0.2992, 0], ["Y", "4h", 0.1773, 0.5881, 0.5], ["Ir", "2c", 0, 0.5, 0], ["Pd", "4h", 0.0458, 0.8301, 0.5]], "relaxed_in": "r²SCAN", "starting_structure": "a calculated one from the Alexandria database"}, "values": {"filled_shells": {"Y 4d": {"electrons_per_atom": 2.0, "centre_eV": -2.17, "lower_mark_eV": -3.9, "upper_mark_eV": -0.3}, "Ir 5d": {"electrons_per_atom": 8.1, "centre_eV": -3.11, "lower_mark_eV": -3.7, "upper_mark_eV": -2.6}, "Pd 4d": {"electrons_per_atom": 9.3, "centre_eV": -3.43, "lower_mark_eV": -3.9, "upper_mark_eV": -2.9}}, "states_at_the_fermi_level_per_eV_per_atom": 0.74, "mean_states_per_eV_per_atom_in_ranges_from_the_fermi_level": {"−1.5 to 0 eV": 0.52, "−0.3 to 0 eV": 0.6, "0 to 0.3 eV": 0.95, "0 to 1.5 eV": 1.04}, "shares_at_the_fermi_level_percent": {"Y 4d": 71, "Pd 4d": 4, "Ir 5d": 2, "the rest": 23}, "states_at_the_fermi_level_per_eV_per_atom_of_its_element": {"Y 4d": 0.84, "Ir 5d": 0.089, "Pd 4d": 0.12}}, "ground_state": {"method": "r²SCAN", "program": "our DFT code", "energy_above_hull_meV_per_atom": 38, "magnetic_order": "none"}, "notes_on_the_results": {"notes": ["Within 1.5 eV of the Fermi level the density of states, per eV and atom and averaged over about 0.1 eV, is highest (1.37) at +0.40 eV. It stays above half of that from −0.08 to +1.38 eV. Within 1.5 eV of the Fermi level it is lowest (0.27) at −0.95 eV."]}, "run_times": {"this_property": ["Our DFT code, r²SCAN single point with density of states (16 atoms, 120 k-points, 810-point k-mesh for the density of states): 50 s on 16 vCPUs (AMD EPYC)."]}}